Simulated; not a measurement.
{"formula": "Zr6MoRh5", "space_group": "Cmmm", "property": "orbital make-up of the electronic states", "method": {"name": "r²SCAN, with Löwdin's projections of the states", "program": "our DFT code", "known_error": "In our tests on 61 crystals, our DFT code and VASP agreed within 0.05 eV on a centre and 1 point on a share nine times in ten, but another choice of orbitals often changes a share by 10 to 60% of itself, and typically moves a centre by 0.1 eV, or by 0.3 for an early metal's d and 0.7 for a metal's p."}, "notes": ["Our DFT code projects the states on free atoms' orbitals, made orthogonal by Löwdin's method, and our own script averages over energy, so counts and shares are approximate.", "A shell's centre is the mean energy of the middle 80% of its filled states, over all its element's atoms, and its marks are the means around their 10% and 90% points. Its count includes its share of the bonds, so a formally empty shell has one too.", "Energies are from the Fermi level, and states are counted down to −12 eV, or −17 for Zr 4d and Mo 4d. A shell may have gaps between its marks, so its centre is a mean and needn't be a level. Weight in a distant band can pull a mark far out, and the centre too.", "Densities of states are of both spins, and are converged to about 5%, except beside narrow peaks and in dips. Those at the Fermi level are averaged over about 0.1 eV, so beside a steep edge they take in its tail.", "The rest of the states lies in shells that aren't named, such as most elements' outer s, or in no orbital, as between the atoms. Most metals' empty p shells aren't projected on, so their neighbours' counts and shares take in part of that weight."], "structure": {"cell": {"a": 4.631, "b": 13.894, "c": 6.614}, "sites": [["Zr", "4k", 0, 0, 0.2498], ["Zr", "8n", 0, 0.3338, 0.2509], ["Mo", "2b", 0.5, 0, 0], ["Rh", "2c", 0.5, 0, 0.5], ["Rh", "4i", 0, 0.1682, 0], ["Rh", "4j", 0, 0.1671, 0.5]], "relaxed_in": "r²SCAN", "starting_structure": "a calculated one from the Alexandria database"}, "values": {"filled_shells": {"Zr 4d": {"electrons_per_atom": 2.9, "centre_eV": -2.87, "lower_mark_eV": -4.6, "upper_mark_eV": -0.7}, "Mo 4d": {"electrons_per_atom": 5.6, "centre_eV": -1.85, "lower_mark_eV": -3.9, "upper_mark_eV": -0.9}, "Rh 4d": {"electrons_per_atom": 8.3, "centre_eV": -3.27, "lower_mark_eV": -4.5, "upper_mark_eV": -1.7}}, "states_at_the_fermi_level_per_eV_per_atom": 0.65, "mean_states_per_eV_per_atom_in_ranges_from_the_fermi_level": {"−1.5 to 0 eV": 0.68, "−0.3 to 0 eV": 0.64, "0 to 0.3 eV": 0.83, "0 to 1.5 eV": 1.1}, "shares_at_the_fermi_level_percent": {"Zr 4d": 48, "Rh 4d": 35, "Mo 4d": 5, "the rest": 12}, "states_at_the_fermi_level_per_eV_per_atom_of_its_element": {"Zr 4d": 0.62, "Mo 4d": 0.36, "Rh 4d": 0.55}}, "ground_state": {"method": "r²SCAN", "program": "our DFT code", "energy_above_hull_meV_per_atom": 23, "magnetic_order": "none"}, "notes_on_the_results": {"notes": ["Within 1.5 eV of the Fermi level the density of states, per eV and atom and averaged over about 0.1 eV, is highest (1.36) at +1.10 eV. Within 1.5 eV of the Fermi level it is lowest (0.36) at −0.50 eV."]}, "run_times": {"this_property": ["Our DFT code, r²SCAN single point with density of states (12 atoms, 384 k-points, 2,250-point k-mesh for the density of states): 67 s on 16 vCPUs (AMD EPYC)."]}}